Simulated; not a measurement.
{"material": "I4/mmm ZrH₂(112) on P4₂/n Nb₃Si(100)", "family": "joints between two conductors", "design": {"substrate": "Nb3Si", "film": "ZrH2", "fit": 1}, "method": "One abrupt interface between two stoichiometric slabs in vacuum, at 0 K, with the film strained to the substrate. Indices are on the axes of each space group's standard setting. Each crystal was relaxed beforehand in r²SCAN+rVV10 in VASP. The learned potential PET-MAD ranked its faces and endings, and with D3 chose the arrangement, and but for magnetic metals and some other magnets set the film's thinning and inner displacements and each slab's far face, which DFT holds as they are. r²SCAN+rVV10 in our DFT code (PAW, 480 eV, dipole correction) relaxed up to 6 Å on each side of the interface, and the same atoms of each slab alone, for up to three pairs of endings. The values are those of the pair with the highest work of separation less the cost of its two cuts, which is the potential's less what the bare slabs gain in DFT.", "check_against_measurements": {"summary": "The works were compared with published values for 30 pairs. The 6 pairs of solid elements, whose values rest on estimated surface energies, were 0.27 J/m² off (root mean square), but the 24 of a metal on a carbide, nitride or boride, mostly measured as liquid drops and then raised by 28% (the median by which the solid metals' calculated surface energies exceed their liquids' measured surface tensions), were 1.3 J/m² too high on average, and their differences hardly beat predicting none (1.15 against 1.26 J/m²). The work functions of 41 faces, nearly all of elements, were 0.31 eV off, and 0.11 eV too low on average. Works between other compounds, and the distance, are unchecked. About a fifth of the library was added after this comparison: most of its magnets, ordered alloys and semimetals, every crystal of over 24 atoms, and those with Pr, Nd or a noble gas.", "properties": {"work of separation": {"bar": "missed, with an error in a change of 1.18 J/m², against a bar of 0.45 and 1.44 for predicting no change", "least_change_taken_as_resolved": "1.45 J/m²"}, "contact potential": {"bar": "missed, with an error in a change of 0.41 eV, against a bar of 0.30 and 0.82 for predicting no change", "least_change_taken_as_resolved": "0.45 eV"}}}, "warnings": ["Only those faces of Nb₃Si that have small cells were tried, so it may have one of lower energy.", "Nothing tests how far the two crystals would react in time, or whether this interface could be grown. Other faces, endings or oxygen contents can give very different values."], "substrate": {"formula": "Nb3Si", "space_group": "P4_2/n", "lattice_lengths_A": [10.206, 10.206, 5.192], "face": "(100)", "cells_in_the_ending": 1, "outer_planes_before_relaxing": "Nb₂, NbSi at 0.8 Å, NbSi at 1.2 Å, Nb₂ at 1.9 Å", "on_the_relaxed_bare_face": "each element's outermost atom lies at a depth of 0.0 Å for Nb and 0.3 Å for Si", "bare_work_function_eV": 3.65}, "film": {"formula": "ZrH2", "space_group": "I4/mmm", "lattice_lengths_A": [3.508, 3.508, 4.443], "face": "(112)", "cells_in_the_ending": 1, "outer_planes_before_relaxing": "ZrH₂, ZrH₂ at 1.7 Å", "on_the_relaxed_bare_face": "each element's outermost atom lies at a depth of 0.0 Å for H and 0.3 Å for Zr", "note": "The lattice lengths are the unstrained crystal's, and the bare levels the strained film's.", "bare_work_function_eV": 3.29}, "fit": "3 cells of ZrH₂(112) on 1 of Nb₃Si(100), with [1-10] along [001], in 53.0 Å² and 111 atoms; the film is strained by +4.7% and +2.2% in the plane and −3.4% along its normal", "values": {"work_of_separation_J_per_m2": 3.08, "shortest_distance_across_A": 2.0, "contact_potential_eV": -0.36}, "standard_errors": {"work_of_separation_J_per_m2": 0.04, "contact_potential_eV": 0.12, "shortest_distance_across_A": 0.01}, "definitions": {"work_of_separation_J_per_m2": "The energy to part the interface into two relaxed slabs, with the film still strained.", "shortest_distance_across_A": "The shortest distance between an atom of the substrate and one of the film.", "contact_potential_eV": "The film's work function less the substrate's, on the bare faces that join.", "standard_errors": "Rough allowances for tied endings, a field in a slab, charge in r²SCAN's bands or a semimetal's gap on the k-mesh. They aren't statistical, and leave out the method's own error."}, "search": ["the learned potential PET-MAD, with D3's dispersion, relaxed 48 placings of 3 pairs of endings, and has a work of separation of 3.38 J/m² for this one", "Nb₃Si ends, before relaxing and in one cell of its face, in Nb₂, NbSi at 0.8 Å, NbSi at 1.2 Å, Nb₂ at 1.9 Å", "ZrH₂ ends, before relaxing and in one cell of its face, in ZrH₂, ZrH₂ at 1.7 Å"], "other_endings": ["in the same DFT with Nb₃Si ending in Nb, Nb₂Si at 0.6 Å, Nb₂Si at 1.5 Å, Nb at 2.1 Å, which ranks 0.09 J/m² behind: contact potential −0.60 eV and work of separation 2.99 J/m², with a bare work function of 3.89 eV for Nb₃Si and H–Nb nearest across (its joined cell's furthest atom, of H, moved 0.57 Å)", "in the same DFT with Nb₃Si ending in NbSi, Nb at 0.6 Å, Nb₂ at 1.2 Å, NbSi at 1.9 Å (the cut goes through a plane of Nb₂Si, and leaves it partly filled, with NbSi), which ranks 0.22 J/m² behind: contact potential −1.03 eV and work of separation 2.95 J/m², with a bare work function of 4.32 eV for Nb₃Si and H–Nb nearest across (its joined cell's furthest atom, of H, moved 1.62 Å; less sure, for a rearranged joined cell)", "another pair of endings ties with the first, in this ranking or in the potential's alone, so its values could have come first"], "bonding": "shortest distance across 2.00 Å (H–Nb, the film's atom first); contacts within 1.17 times their covalent radii and 0.7 Å of both atoms' shortest: H–Nb 11.3 per nm² at 2.00–2.15 Å, Zr–Si 7.5 per nm² at 2.63–3.01 Å, Zr–Nb 1.9 per nm² at 3.33 Å", "structure": {"cell_A": [[5.192, 0.0, 0.0], [0.0, 10.206, 0.0], [0.0, 0.0, 40.32]], "symbols": "Nb Nb Si Nb Nb Si Nb Nb Nb Nb Si Nb Nb Si Nb Nb Nb Nb Si Nb Nb Si Nb Nb Nb Nb Si Nb Nb Si Nb Nb Nb Nb Si Nb Nb Si Nb Nb Nb Nb Si Nb Nb Si Nb Nb Zr H H Zr H H Zr H H Zr H H Zr H H Zr H H Zr H H Zr H H Zr H H Zr H H Zr H H Zr H H Zr H H Zr H H Zr H H Zr H H Zr H H Zr H H Zr H H Zr H H Zr H H", "substrate_atoms": 48, "positions_from_the_learned_potential_A": [[1.41, 5.13, 7.41], [0.08, 7.73, 8.14], [4.01, 5.23, 7.67], [2.7, 2.36, 8.13], [0.13, 3.15, 8.72], [3.84, 9.99, 8.5], [2.67, 7.22, 8.89], [1.27, 10.13, 9.24], [2.74, 4.26, 9.92], [0.1, 5.97, 9.99], [1.49, 2.07, 10.57], [4.04, 1.46, 10.61], [3.93, 8.75, 10.9], [1.34, 8.11, 10.96], [0.16, 4.07, 11.69], [2.73, 6.01, 11.82], [1.19, 0.13, 12.26], [2.67, 2.92, 12.75], [3.74, 0.29, 12.9], [0.07, 7.04, 12.99], [2.52, 8.27, 13.73], [4.05, 4.82, 13.81], [5.12, 2.18, 13.97], [1.42, 4.94, 14.42], [5.02, 9.34, 14.92], [2.42, 0.99, 15.05], [1.14, 7.2, 15.62], [3.77, 6.59, 15.74], [3.77, 3.61, 16.08], [1.14, 3.0, 16.2], [2.45, 9.24, 16.8], [5.03, 0.84, 16.85], [1.37, 5.25, 17.38], [5.14, 8.06, 17.89], [4.01, 5.36, 17.98], [2.48, 1.94, 18.11], [5.12, 3.01, 18.76], [3.8, 10.04, 18.96], [2.71, 7.33, 18.97], [1.2, 10.11, 19.56], [2.61, 4.23, 19.92], [0.15, 6.01, 20.07], [1.32, 2.11, 20.71], [3.89, 1.36, 21.24], [3.95, 8.76, 21.21], [1.35, 8.09, 21.02], [4.67, 3.9, 21.58], [3.0, 6.21, 21.77], [1.09, 10.01, 32.49], [2.27, 8.3, 32.91], [5.1, 8.3, 32.91], [3.68, 8.31, 31.29], [4.87, 10.02, 31.15], [2.5, 10.02, 31.14], [1.08, 10.05, 29.55], [2.39, 8.35, 29.6], [4.97, 8.35, 29.59], [3.68, 8.42, 27.98], [4.95, 10.12, 27.98], [2.41, 10.12, 27.98], [1.1, 10.16, 26.31], [2.32, 8.45, 26.35], [4.98, 8.47, 26.33], [3.56, 8.46, 24.67], [5.04, 10.12, 24.63], [2.46, 0.02, 24.66], [1.2, 10.13, 22.87], [1.86, 8.46, 23.66], [4.82, 8.62, 23.02], [1.09, 6.6, 32.49], [2.27, 4.9, 32.91], [5.1, 4.9, 32.91], [3.68, 4.91, 31.29], [4.87, 6.61, 31.15], [2.5, 6.61, 31.14], [1.08, 6.65, 29.55], [2.39, 4.95, 29.6], [4.97, 4.95, 29.59], [3.68, 5.02, 27.98], [4.95, 6.72, 27.98], [2.41, 6.72, 27.98], [1.04, 6.74, 26.42], [2.35, 5.05, 26.37], [5.01, 5.02, 26.36], [3.66, 5.05, 24.74], [4.79, 6.77, 24.93], [2.32, 6.75, 24.79], [0.72, 6.86, 23.27], [2.14, 5.24, 23.29], [4.44, 5.4, 22.88], [1.09, 3.2, 32.49], [2.27, 1.5, 32.91], [5.1, 1.5, 32.91], [3.68, 1.51, 31.29], [4.87, 3.21, 31.15], [2.5, 3.21, 31.14], [1.08, 3.25, 29.55], [2.39, 1.55, 29.6], [4.97, 1.55, 29.59], [3.68, 1.61, 27.98], [4.95, 3.32, 27.98], [2.41, 3.32, 27.98], [1.12, 3.33, 26.36], [2.43, 1.63, 26.3], [5.03, 1.64, 26.34], [3.86, 1.64, 24.61], [5.12, 3.38, 24.62], [2.58, 3.3, 24.88], [1.6, 3.25, 23.13], [2.67, 1.48, 22.93], [5.09, 1.56, 22.95]], "relaxed_positions_A": [[1.41, 5.13, 7.41], [0.08, 7.73, 8.14], [4.01, 5.23, 7.67], [2.7, 2.36, 8.13], [0.13, 3.15, 8.72], [3.84, 9.99, 8.5], [2.67, 7.22, 8.89], [1.27, 10.13, 9.24], [2.74, 4.26, 9.92], [0.1, 5.97, 9.99], [1.49, 2.07, 10.57], [4.04, 1.46, 10.61], [3.93, 8.75, 10.9], [1.34, 8.11, 10.96], [0.16, 4.07, 11.69], [2.73, 6.01, 11.82], [1.19, 0.13, 12.26], [2.67, 2.92, 12.75], [3.74, 0.29, 12.9], [0.07, 7.04, 12.99], [2.52, 8.27, 13.73], [4.05, 4.82, 13.81], [5.12, 2.18, 13.97], [1.42, 4.94, 14.42], [5.02, 9.34, 14.92], [2.42, 0.99, 15.05], [1.14, 7.2, 15.62], [3.77, 6.59, 15.74], [3.77, 3.61, 16.08], [1.14, 3.0, 16.2], [2.45, 9.24, 16.8], [5.02, 0.85, 16.86], [1.4, 5.24, 17.39], [5.15, 8.07, 17.89], [4.04, 5.37, 17.98], [2.46, 1.92, 18.1], [5.13, 3.03, 18.78], [3.78, 10.03, 18.97], [2.71, 7.33, 18.96], [1.19, 10.09, 19.56], [2.66, 4.2, 19.91], [0.18, 6.0, 20.09], [1.34, 2.09, 20.74], [3.9, 1.34, 21.24], [3.99, 8.75, 21.23], [1.4, 8.09, 21.04], [4.7, 3.91, 21.62], [3.05, 6.17, 21.77], [1.11, 9.99, 32.51], [2.29, 8.29, 32.93], [5.12, 8.29, 32.93], [3.7, 8.3, 31.31], [4.89, 10.0, 31.17], [2.52, 10.0, 31.17], [1.1, 10.04, 29.57], [2.41, 8.34, 29.62], [4.99, 8.34, 29.62], [3.7, 8.41, 28.0], [4.96, 10.11, 28.0], [2.43, 10.11, 28.0], [1.11, 10.18, 26.38], [2.33, 8.46, 26.39], [4.99, 8.49, 26.35], [3.59, 8.5, 24.7], [5.04, 10.13, 24.67], [2.46, 0.05, 24.7], [1.22, 10.19, 22.89], [1.91, 8.52, 23.63], [4.85, 8.65, 23.07], [1.11, 6.59, 32.51], [2.29, 4.89, 32.93], [5.12, 4.89, 32.93], [3.7, 4.9, 31.31], [4.89, 6.6, 31.17], [2.52, 6.6, 31.17], [1.1, 6.64, 29.57], [2.41, 4.94, 29.62], [4.99, 4.94, 29.62], [3.7, 5.0, 28.0], [4.96, 6.71, 28.0], [2.43, 6.7, 28.0], [1.05, 6.78, 26.46], [2.35, 5.06, 26.41], [5.03, 5.03, 26.39], [3.66, 5.09, 24.79], [4.8, 6.8, 24.95], [2.33, 6.79, 24.82], [0.76, 6.9, 23.3], [2.16, 5.26, 23.32], [4.52, 5.42, 22.95], [1.11, 3.19, 32.51], [2.29, 1.49, 32.93], [5.12, 1.48, 32.93], [3.7, 1.5, 31.31], [4.89, 3.2, 31.17], [2.52, 3.2, 31.17], [1.1, 3.23, 29.57], [2.41, 1.54, 29.62], [4.99, 1.54, 29.62], [3.7, 1.6, 28.0], [4.96, 3.3, 28.0], [2.43, 3.3, 28.0], [1.14, 3.33, 26.4], [2.43, 1.63, 26.34], [5.06, 1.66, 26.38], [3.88, 1.66, 24.65], [5.14, 3.39, 24.65], [2.62, 3.33, 24.93], [1.68, 3.23, 23.16], [2.72, 1.47, 22.97], [5.12, 1.64, 22.98]], "largest_force_eV_per_A": 0.046}, "run_times": ["structure search with the learned potential PET-MAD and D3 (111 atoms): 285 s on 16 vCPUs (AMD EPYC).", "r²SCAN+rVV10 relaxation of a slab in our DFT code, 7 runs (48 to 111 atoms): 47 to 280 s each on 16 vCPUs (AMD EPYC, Intel Xeon).", "r²SCAN+rVV10 single point of a slab in our DFT code, 7 runs (48 to 111 atoms): 24 to 267 s each on 16 vCPUs (AMD EPYC, Intel Xeon)."]}